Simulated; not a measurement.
{"formula": "NbVCAs", "space_group": "P6_3mc", "property": "plasma frequency and Fermi velocity", "method": {"name": "r²SCAN", "program": "The DFT code and BoltzTraP2 26.3.1", "known_error": "In our tests on 28 metals, its plasma frequencies missed the measured ones by 13% in the median and were mostly too high, most of all in the magnets Fe and FeSn, at 1.7 and 2.6 times the measured."}, "notes": ["BoltzTraP2 interpolated the bands from 176 irreducible k-points. The sums over the Fermi surface are at 300 K, without spin–orbit coupling. The plasma frequency is Drude's, unscreened. All electrons are taken to have one mean free path λ, which isn't calculated. Correlations that make electrons heavier are left out."], "values": {"plasma_frequency_eV": 4.49, "rms_fermi_velocity_1e5_m_per_s": 4.78, "resistivity_times_mean_free_path_1e-16_ohm_m2": 12.1, "lowest_plasma_frequency_eV": 4.09, "highest_plasma_frequency_eV": 5.19, "resistivity_times_mean_free_path_along_best_axis_1e-16_ohm_m2": 9.5, "resistivity_times_mean_free_path_along_worst_axis_1e-16_ohm_m2": 14.1}, "structure": {"cell": {"a": 3.237, "c": 11.537}, "sites": [["Nb", "2b", "1/3", "2/3", 0], ["V", "2b", "1/3", "2/3", 0.3139], ["C", "2a", 0, 0, 0.3977], ["As", "2b", "1/3", "2/3", 0.6646]], "relaxed_in": "r²SCAN", "starting_structure": "a calculated one from the Open Quantum Materials Database"}, "ground_state": {"method": "r²SCAN", "program": "dft", "energy_above_hull_meV_per_atom": 44, "magnetic_order": "none"}, "notes_on_the_results": {"notes": ["The plasma frequency is 4.09 eV in the ab plane and 5.19 along c, with a root mean square of 4.49. On their own k-mesh, these sums have 0.44 states per eV and atom at the Fermi level.", "The resistivity times λ is 14.1 × 10⁻¹⁶ Ω m² in the ab plane and 9.50 along c, with a harmonic mean of 12.1."]}, "run_times": {"this_property": ["r²SCAN single point with band energies, 2 runs (8 atoms, 576 k-points): 15 s (bands at 72 k-points) and 24 s (bands at 176 k-points) on 4 vCPUs (AMD EPYC).", "r²SCAN single point with band energies (8 atoms, 576 k-points, bands at 320 k-points): 15 s on 16 vCPUs (AMD EPYC).", "BoltzTraP2, band interpolation and Boltzmann transport, 2 runs (8 atoms, 4 bands): 4 s (72 irreducible k-points) and 4 s (176 irreducible k-points) on 4 vCPUs (Intel Xeon).", "Together these used 7.1 vCPU-minutes."]}}